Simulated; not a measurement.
{"formula": "AgAu8Ga2", "space_group": "C2/m", "property": "electric field gradients and quadrupole couplings", "method": {"name": "r²SCAN", "program": "dft", "known_error": "These runs use's own PAW data, which differ from the ground state's."}, "notes": ["The gradients are for atoms at rest. Vzz is the tensor's principal value of largest size. A coupling is the size of eQVzz/h, for the isotope's tabulated quadrupole moment Q (Stone, IAEA, INDC(NDS)-0833, 2021). A site's number counts its element's sites in the structure's order.", "Spin–orbit coupling is left out, which can move the gradients at and beside Au. In our tests it moved some heavy elements' by next to nothing, and Bi's in Bi₂Se₃ by over half."], "caution": "Some of these results are doubtful; see the notes after them.", "values": {"sites": {"Ag": {"Vzz_1e21_V_per_m2": -3.39, "asymmetry": 0.32}, "Au1": {"Vzz_1e21_V_per_m2": 5.85, "asymmetry": 0.52, "Vzz_axis": "at 56° to its shortest bond (to Ga)", "isotope": "197Au", "quadrupole_coupling_size_MHz": 77.3, "highest_NQR_line_MHz": 40.4}, "Au2": {"Vzz_1e21_V_per_m2": -4.95, "asymmetry": 0.97, "isotope": "197Au", "quadrupole_coupling_size_MHz": 65.5, "highest_NQR_line_MHz": 37.6}, "Au3": {"Vzz_1e21_V_per_m2": 10.3, "asymmetry": 0.63, "Vzz_axis": "at 56° to its shortest bond (to Ga)", "isotope": "197Au", "quadrupole_coupling_size_MHz": 137, "highest_NQR_line_MHz": 72.6}, "Au4": {"Vzz_1e21_V_per_m2": 6.73, "asymmetry": 0.85, "Vzz_axis": "at 24° to its shortest bond (to Ga)", "isotope": "197Au", "quadrupole_coupling_size_MHz": 89.0, "highest_NQR_line_MHz": 49.6}, "Ga": {"Vzz_1e21_V_per_m2": -5.75, "asymmetry": 0.77, "isotope": "69Ga", "quadrupole_coupling_size_MHz": 23.8, "highest_NQR_line_MHz": 13.0}}}, "structure": {"cell": {"a": 15.283, "b": 4.023, "c": 6.655, "beta": 110.98}, "sites": [["Ag", "2a", 0, 0, 0], ["Au", "4i", 0.0942, 0, 0.464], ["Au", "4i", 0.1766, 0, 0.9386], ["Au", "4i", 0.3422, 0, 0.7597], ["Au", "4i", 0.4584, 0, 0.2585], ["Ga", "4i", 0.2927, 0, 0.3349]], "relaxed_in": "r²SCAN", "starting_structure": "a calculated one from the Alexandria database"}, "ground_state": {"method": "r²SCAN", "program": "dft", "energy_above_hull_meV_per_atom": 32, "magnetic_order": "none"}, "notes_on_the_results": {"notes": ["At Au2, a coarser mesh of k-points changes the gradient by 7%.", "By Löwdin's projections in the DFT code, Au1's d orbitals hold 9.71 electrons, and dxy + dx²−y² − (dxz + dyz)/2 − dz² is −0.01, with z along the axis of Vzz; Au3's d orbitals hold 9.70 electrons, and dxy + dx²−y² − (dxz + dyz)/2 − dz² is −0.02, with z along the axis of Vzz; Au4's d orbitals hold 9.76 electrons, and dxy + dx²−y² − (dxz + dyz)/2 − dz² is +0.01, with z along the axis of Vzz. These counts move charge from anions to cations, so they compare only between sites with like neighbours, and to about 0.03 electron. A positive imbalance makes Vzz more positive, but uneven p orbitals, which aren't counted, often outweigh it.", "The gradient at Au1, Au2, Au3 and Au4 is less sure than the known error says. Those of linear gold(I) were 11 to 38% too small, and those of square-planar gold(III) up to 1.9 mm/s off, most of all where the measured one is near zero.", "At Ag and Ga, a coarser mesh of k-points may change the gradient by up to a quarter, or by 0.04 × 10²¹ V/m² where it is small.", "Where the asymmetry is near 1, Vzz's sign and axis say little."]}, "run_times": {"this_property": ["r²SCAN single point with electric field gradients (11 atoms, 1,024 k-points): 39 s on 16 vCPUs (Intel Xeon).", "r²SCAN single point with electric field gradients on a coarser k-mesh as a check (11 atoms, 450 k-points): 52 s on 4 vCPUs (Intel Xeon).", "r²SCAN single point (11 atoms, 450 k-points): 13 s on 16 vCPUs (AMD EPYC).", "Together these used 17 vCPU-minutes."]}}